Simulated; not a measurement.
{"material": "amorphous Ge₃₂Sb₁₅Te₅₃", "family": "selector and phase-change alloys", "design": {"base": "Te", "second": "Sb", "second_percent": 15, "third": "Ge", "third_percent": 32, "fourth": null, "fourth_percent": 0}, "nominal_atomic_percent": {"Ge": 32.0, "Sb": 15.0, "Te": 53.0}, "method": "One cell of this glass, which learned potentials quenched from the melt and DFT then relaxed. One cell's values scatter about the glass's. The melts were cooled under a load, which was chosen to bring six trial glasses near their measured densities. So fast a quench leaves more disorder than a real glass has, and the composition may really crystallise or unmix. VASP then calculated the cells in r²SCAN+rVV10 at one k-point, without spin. A learned potential proposes how the ions follow a strain or a field, and directions in which it slides are pinned. That can leave one cell's modulus a fifth too high. The moduli are Voigt's averages, an upper bound. Neighbours are counted within 0.4 Å of the sum of their covalent radii but not across four-membered rings, and their means are over the atoms. The mean bond length averages each kind of bond's median. The formation energy is from the elements' crystals and molecules, with no correction. The electrons' responses are plain r²SCAN's. The spectrum is of independent electrons on a finer mesh, with the empty bands raised by HSE06's shift. Tauc's line is fitted where α is 100,000 to 400,000 per cm. The index is at 1550 nm, from that spectrum alone. The index leaves out the defects' absorption, below the Tauc gap or under 0.25 eV in r²SCAN. A nearly gapless cell's index can be a fifth from the others'.", "check_against_measurements": {"summary": "Against measurements on chalcogenide films and glasses, this method's mean error, and its root-mean-square error in a change, were: density 3% low and 4% (32 cases, and 1 with no value); Young's modulus 14% low and 20% (32 cases); index 7% high and 11% (18 cases); dielectric constant κ 4% high and 24% (8 cases, and 2 with no value); Tauc gap 22% low and 29% (27 cases). Over amorphous materials of all sorts, they were 1% high and 2% for 50 bond lengths, and 1% high and 13% for 53 coordination numbers. Between like materials the Tauc gap did no better than predicting no change. There were too few cases to judge dielectric constant κ. No formation energy or thermal conductivity was compared.", "properties": {"density": {"bar": "met", "least_change_taken_as_resolved": "10%"}, "Young's modulus": {"bar": "missed, with an error in a change of 20%, against a bar of 13% and 44% for predicting no change", "least_change_taken_as_resolved": "22%"}, "refractive index": {"bar": "missed, with an error in a change of 11%, against a bar of 3.5% and 22% for predicting no change", "least_change_taken_as_resolved": "13%"}, "mean bond length": {"bar": "missed, with an error in a change of 2.7% among films, against a bar of 2% and 22% for predicting no change", "least_change_taken_as_resolved": "4%"}, "mean coordination number": {"bar": "missed, with an error in a change of 13% (15% among films), against a bar of 10% and 69% for predicting no change", "least_change_taken_as_resolved": "17%"}}, "failed": {"Tauc gap, between like materials": "an error in a change of 29%, against a bar of 9% and 24% for predicting no change"}}, "atoms_in_the_cell": {"Ge": 32, "Sb": 16, "Te": 54}, "density_g_per_cm3": 5.625, "youngs_modulus_gpa": 25.126, "mean_coordination": 2.804, "mean_bond_length_angstrom": 2.791, "formation_energy_ev_per_atom": 0.048, "bulk_modulus_gpa": 20.041, "shear_modulus_gpa": 9.731, "failures": [], "structure_from_the_learned_potential": {"cubic_cell_side_angstrom": 14.68, "positions_angstrom": {"Ge": [[0.733, 10.66, 1.706], [9.038, 4.044, 7.635], [0.688, 3.581, 12.432], [1.323, 7.773, 8.671], [7.453, 1.422, 13.901], [10.47, 12.309, 10.897], [8.012, 11.158, 6.114], [4.57, 3.667, 6.743], [9.694, 7.747, 9.755], [8.784, 7.885, 7.265], [7.786, 6.249, 3.937], [14.253, 9.063, 7.361], [14.4, 6.371, 1.855], [2.261, 8.531, 4.617], [8.198, 2.949, 10.528], [3.095, 3.748, 8.882], [6.172, 6.331, 14.456], [6.659, 14.424, 4.42], [6.727, 4.988, 10.373], [4.05, 2.226, 12.292], [6.757, 2.61, 1.454], [1.066, 4.904, 5.797], [1.401, 13.436, 13.767], [14.254, 2.332, 1.756], [5.85, 12.868, 0.97], [14.219, 10.987, 11.684], [10.502, 6.916, 0.803], [4.962, 8.728, 11.374], [10.782, 4.087, 3.212], [4.164, 9.374, 0.421], [13.206, 6.901, 10.714], [4.055, 10.457, 7.364]], "Sb": [[9.704, 9.124, 3.498], [8.109, 1.755, 5.565], [11.492, 11.138, 2.396], [11.448, 14.311, 3.776], [14.018, 0.944, 4.099], [4.217, 11.485, 12.142], [11.987, 2.013, 7.604], [10.709, 11.946, 13.54], [11.749, 5.871, 13.315], [4.061, 5.586, 2.859], [7.565, 12.843, 8.234], [1.121, 11.233, 4.661], [11.237, 1.295, 12.986], [2.446, 13.557, 3.566], [13.485, 14.244, 10.282], [3.467, 0.172, 7.6]], "Te": [[2.531, 2.117, 5.665], [10.387, 14.573, 6.441], [4.962, 12.27, 9.279], [8.718, 5.14, 1.58], [0.703, 8.496, 11.088], [5.828, 7.743, 2.187], [14.162, 0.263, 7.529], [9.013, 3.408, 13.028], [3.777, 7.303, 13.309], [4.772, 3.971, 0.212], [14.556, 7.506, 5.194], [9.089, 14.061, 14.647], [2.22, 1.632, 10.208], [8.435, 10.931, 10.111], [2.028, 7.843, 2.014], [10.359, 9.977, 6.462], [12.987, 11.694, 4.852], [11.375, 8.459, 12.051], [7.363, 7.328, 11.427], [14.535, 6.075, 13.865], [9.157, 9.099, 0.552], [12.39, 7.31, 8.206], [3.942, 8.04, 8.83], [6.298, 3.913, 4.172], [5.184, 0.621, 2.427], [13.066, 2.759, 11.286], [6.736, 5.48, 7.815], [9.936, 5.816, 5.767], [0.798, 5.13, 8.696], [8.169, 12.332, 3.732], [10.248, 0.222, 10.355], [13.169, 9.698, 0.664], [1.145, 1.758, 14.396], [13.002, 13.537, 13.359], [4.118, 13.967, 13.788], [9.452, 1.636, 3.005], [5.923, 1.603, 8.019], [4.845, 13.097, 5.732], [12.563, 11.576, 9.467], [3.598, 6.294, 5.676], [1.065, 4.254, 2.775], [1.354, 12.842, 10.757], [1.799, 10.599, 13.91], [4.191, 4.756, 11.066], [6.595, 8.963, 6.093], [6.337, 10.509, 13.714], [0.237, 13.395, 1.715], [12.983, 3.358, 5.292], [6.367, 0.997, 11.465], [4.085, 11.437, 2.538], [10.26, 5.09, 9.833], [11.847, 7.119, 3.027], [12.015, 3.271, 0.812], [1.577, 11.758, 7.467]]}}, "structure_relaxed_by_dft": {"cubic_cell_side_angstrom": 14.881, "positions_angstrom": {"Ge": [[1.179, 10.943, 1.586], [9.123, 4.109, 7.7], [0.701, 3.725, 12.866], [1.276, 7.836, 8.738], [7.511, 1.325, 13.997], [10.581, 12.628, 11.115], [8.075, 11.231, 6.141], [4.699, 3.659, 6.722], [9.963, 7.825, 9.868], [8.928, 7.96, 7.32], [7.79, 6.182, 4.052], [14.442, 9.217, 7.428], [14.444, 6.96, 1.832], [2.277, 8.578, 4.681], [8.22, 2.978, 10.633], [3.088, 3.858, 8.884], [6.372, 6.285, 14.548], [6.75, 14.591, 4.532], [6.781, 5.103, 10.514], [4.043, 2.317, 12.304], [6.886, 2.502, 1.443], [0.995, 4.964, 5.848], [1.349, 14.391, 14.145], [14.364, 2.579, 2.015], [5.917, 13.024, 1.115], [14.496, 11.058, 11.883], [10.518, 7.082, 0.865], [4.972, 8.921, 11.464], [10.923, 4.256, 3.224], [4.297, 9.336, 0.347], [13.333, 6.862, 10.822], [4.059, 10.2, 7.171]], "Sb": [[9.936, 9.577, 3.419], [8.16, 1.778, 5.751], [11.945, 11.499, 2.448], [11.552, 14.647, 3.943], [14.174, 1.083, 4.285], [4.146, 11.972, 12.538], [12.277, 1.931, 7.824], [10.916, 12.186, 13.754], [11.751, 5.943, 13.609], [4.027, 5.713, 2.734], [7.381, 12.893, 8.201], [1.14, 11.269, 4.652], [11.448, 1.325, 13.198], [2.627, 13.631, 3.75], [13.877, 14.321, 10.397], [3.522, 0.169, 7.726]], "Te": [[2.579, 2.009, 5.78], [10.587, 14.766, 6.63], [5.176, 11.538, 9.262], [8.825, 5.186, 1.667], [0.627, 8.493, 11.198], [5.969, 7.781, 2.071], [14.429, 0.165, 7.629], [9.075, 3.333, 13.171], [3.95, 7.256, 13.519], [4.974, 3.935, 0.179], [14.73, 7.569, 5.278], [9.118, 14.171, 14.799], [2.289, 1.688, 10.218], [8.479, 11.368, 10.366], [2.136, 8.038, 1.98], [10.454, 10.148, 6.466], [13.286, 12.004, 4.937], [11.557, 8.463, 12.274], [7.353, 7.537, 11.436], [14.577, 6.093, 14.066], [9.239, 9.28, 0.467], [12.509, 7.443, 8.286], [3.908, 7.954, 8.846], [6.375, 3.81, 4.198], [5.236, 0.579, 2.527], [13.382, 2.795, 11.658], [6.815, 5.519, 7.904], [9.988, 5.82, 5.803], [0.731, 5.2, 8.814], [8.252, 12.514, 3.774], [10.555, 0.303, 10.524], [13.61, 9.866, 0.866], [1.356, 2.118, 0.181], [13.24, 13.736, 13.539], [4.163, 14.298, 14.237], [9.584, 1.786, 3.197], [5.937, 1.68, 8.178], [4.978, 13.207, 5.854], [12.687, 11.777, 9.735], [3.649, 6.317, 5.544], [0.854, 4.647, 2.879], [1.4, 12.733, 10.668], [2.001, 10.575, 13.922], [4.196, 4.847, 11.148], [6.723, 8.989, 6.039], [6.284, 10.755, 13.884], [0.478, 13.629, 1.724], [13.102, 3.417, 5.51], [6.349, 0.993, 11.569], [4.097, 11.463, 2.521], [10.311, 5.105, 9.946], [11.773, 7.353, 3.153], [12.133, 3.248, 0.839], [1.673, 11.764, 7.422]]}}, "run_times": ["melt and quench on a learned NEP in LAMMPS, and an anneal on PET-MAD-S 1.6, 6 runs (96 to 102 atoms): 663 to 1,379 s each on 4 vCPUs (AMD EPYC, Intel Xeon).", "r²SCAN+rVV10 relaxation in VASP, 6 runs (96 to 102 atoms): 479 to 1,379 s each on 16 vCPUs (AMD EPYC, Intel Xeon).", "r²SCAN response to a field in VASP, with no result, 3 runs: 74 to 149 s each on 16 vCPUs (AMD EPYC, Intel Xeon).", "r²SCAN+rVV10 elastic constants in VASP, 6 runs (96 to 102 atoms): 849 to 1,770 s each on 16 vCPUs (AMD EPYC, Intel Xeon).", "HSE06 levels in VASP, 4 runs (96 to 102 atoms): 144 to 191 s each on 16 vCPUs (AMD EPYC, Intel Xeon).", "r²SCAN optical spectrum in VASP, 4 runs (96 to 102 atoms): 443 to 625 s each on 16 vCPUs (AMD EPYC, Intel Xeon).", "r²SCAN response to a field in VASP (98 atoms): 1,706 s on 16 vCPUs (Intel Xeon).", "r²SCAN+rVV10 force constants in VASP (98 atoms): 633 s on 16 vCPUs (AMD EPYC)."]}